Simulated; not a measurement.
{"material": "Ag(111) on Hf-ended HfB₂(0001) (aluminium diboride structure)", "family": "metal films on borides", "design": {"metal": "Ag(111)", "substrate": "HfB2(0001):Hf"}, "interface": "Ag(111) on Hf-ended HfB₂(0001) (aluminium diboride structure)", "metal_structure": "fcc", "model": "A clean film on a clean face, at 0 K. It is strained to a common cell with at least six of its atoms to a layer, and never to a smaller one or a multiple of that, even where the two lattices match, so it usually meets the face at many different sites. The work of adhesion is the work to part them, or twice the metal's surface energy if that is less. The contact angle follows from it by the Young–Dupré equation.", "method": "r²SCAN+rVV10 with PAW at 450 eV, in the DFT code. The learned potential PET-MAD searched for the face's reconstruction and the film's placing, and DFT relaxed the lowest that it found, with the ceramic's lower half held and the film's outer layers rigid. There is no dipole correction. Each material's crystal and surface energy, and an insulator's band edges, were calculated once beforehand, and aren't among this design's timed runs.", "check_against_measurements": {"summary": "The work of adhesion was compared with published wetting, mostly read at second hand (Samsonov 1973, Passerone 2006 and 2007, and others). Nearly all is of liquid drops, whose works were divided by 0.78, the median ratio of the liquids' measured tensions to the calculated surface energies. On 18 pairs, changes were 1.21 J/m² off, against 1.36 for predicting none. All 18 were calculated to wet fully, though 13 were measured at over 90°, perhaps on oxidised faces. Each value is then twice the metal's surface energy, whatever the substrate. With one disputed pair, Cu on TiB₂, the method is no better than predicting no change. The height is unchecked. Those pairs are all on TiB₂, ZrB₂ and HfB₂, so the other borides are unchecked, as are films of Sb, Bi and compounds.", "properties": {"work of adhesion": {"bar": "missed, with an error in a change of 1.21 J/m² where at most 0.45 was allowed, and 55% of signs right where 80% were needed", "least_change_taken_as_resolved": "1.3 J/m²"}}}, "known_limit": "The work to part is the strained film's, while the metal's surface energy is the unstrained one. The contact angle, the cap on the work of adhesion and any interface energy therefore mix the two, and may be biased where the strain changes the film's area by over 5%, as it does in this cell. The size of that bias wasn't calculated.", "work_of_adhesion_J_per_m2": 2.48, "work_to_part_J_per_m2": 3.35, "work_to_part_before_sides_relax_J_per_m2": 3.41, "work_to_part_by_PET_MAD_J_per_m2": 3.24, "given_back_as_sides_relax_J_per_m2": {"film": 0.05, "ceramic": 0.0}, "contact_angle_degrees": 0, "metal_surface_energy_J_per_m2": 1.24, "ceramic_surface_energy_mean_of_both_faces_J_per_m2": 4.41, "first_layer_above_highest_ceramic_atom_angstrom": 2.53, "first_layer_to_nearest_ceramic_atom": {"Ag–Hf": {"least_angstrom": 2.76, "mean_angstrom": 2.85, "film_atoms": 9, "film_atoms_near_the_least": 9, "near_means_within_angstrom": 0.35}, "Ag–B": {"least_angstrom": 4.11, "mean_angstrom": 4.34, "film_atoms": 9, "film_atoms_near_the_least": 8, "near_means_within_angstrom": 0.35}}, "in_the_top_angstrom_of_a_cell_of_the_bare_face": "1 Hf", "area_angstrom2": 59.5, "film_principal_strains": [-0.0414, -0.0414], "angle_as_laid_between_film_shortest_in_plane_bond_and_face_shortest_repeat_degrees": 19.1, "k_mesh": [4, 4, 1], "structure_relaxed_by_PET_MAD": {"cell_angstrom": [[-7.831, 2.713, 0.0], [-6.265, -5.425, 0.0], [0.0, 0.0, 29.448]], "elements": ["Hf", "Hf", "Hf", "Hf", "Hf", "Hf", "Hf", "B", "B", "B", "B", "B", "B", "B", "B", "B", "B", "B", "B", "B", "B", "Hf", "Hf", "Hf", "Hf", "Hf", "Hf", "Hf", "B", "B", "B", "B", "B", "B", "B", "B", "B", "B", "B", "B", "B", "B", "Hf", "Hf", "Hf", "Hf", "Hf", "Hf", "Hf", "B", "B", "B", "B", "B", "B", "B", "B", "B", "B", "B", "B", "B", "B", "Ag", "Ag", "Ag", "Ag", "Ag", "Ag", "Ag", "Ag", "Ag", "Ag", "Ag", "Ag", "Ag", "Ag", "Ag", "Ag", "Ag", "Ag", "Ag", "Ag", "Ag", "Ag", "Ag", "Ag", "Ag", "Ag", "Ag", "Ag", "Ag", "Ag", "Ag", "Ag", "Ag", "Ag", "Ag", "Ag"], "positions_angstrom": [[-10.939, -2.702, 14.047], [-9.387, 0.024, 14.048], [-7.833, -2.728, 14.045], [-6.28, 0.001, 14.046], [-4.697, -2.708, 14.069], [-3.145, 0.019, 14.044], [-7.815, 2.701, 14.049], [-4.701, 0.907, 12.358], [-9.395, -1.801, 12.358], [-7.826, -4.522, 12.358], [-6.265, -1.812, 12.361], [-12.522, -1.804, 12.362], [-3.136, -1.801, 12.362], [-7.83, 0.908, 12.352], [-9.396, -3.614, 12.351], [-7.832, -0.906, 12.359], [-6.259, -3.62, 12.362], [-4.705, -0.904, 12.361], [-10.961, -0.895, 12.362], [-1.568, -0.899, 12.359], [-6.26, 1.812, 12.359], [-10.962, -2.709, 10.628], [-9.398, 0.004, 10.628], [-7.83, -2.711, 10.628], [-6.265, 0.002, 10.628], [-4.698, -2.71, 10.633], [-3.134, 0.002, 10.627], [0.001, 0.002, 10.628], [-4.698, 0.904, 8.891], [-9.397, -1.808, 8.891], [-7.831, -4.521, 8.891], [-6.265, -1.808, 8.891], [-12.529, -1.808, 8.891], [-3.132, -1.808, 8.891], [-7.831, 0.904, 8.891], [-9.397, -3.617, 8.891], [-7.831, -0.904, 8.891], [-6.265, -3.617, 8.891], [-4.698, -0.904, 8.891], [-10.963, -0.904, 8.891], [-1.566, -0.904, 8.891], [-6.265, 1.808, 8.891], [-10.963, -2.713, 7.114], [-9.397, -0.0, 7.114], [-7.831, -2.713, 7.114], [-6.265, -0.0, 7.114], [-4.698, -2.713, 7.114], [-3.132, -0.0, 7.114], [0.0, 0.0, 7.114], [-4.698, 0.905, 5.5], [-9.396, -1.808, 5.5], [-7.83, -4.521, 5.5], [-6.264, -1.808, 5.5], [-12.529, -1.808, 5.5], [-3.132, -1.808, 5.5], [-7.83, 0.905, 5.5], [-9.398, -3.617, 5.5], [-7.832, -0.905, 5.5], [-6.265, -3.617, 5.5], [-4.699, -0.905, 5.5], [-10.964, -0.905, 5.5], [-1.567, -0.905, 5.5], [-6.265, 1.808, 5.5], [-7.228, -1.704, 16.606], [-5.083, 0.01, 16.61], [-9.367, -3.609, 16.536], [-4.66, -2.701, 16.863], [-2.517, -0.983, 16.605], [-6.808, -4.413, 16.621], [-9.941, -0.992, 16.623], [-7.8, 0.913, 16.547], [-12.088, -2.708, 16.618], [-8.836, -2.108, 19.082], [-6.747, -0.28, 19.095], [-10.93, -3.901, 19.081], [-6.251, -3.002, 19.176], [-4.133, -1.181, 19.177], [-8.33, -4.818, 19.082], [-11.447, -1.215, 19.18], [-9.358, 0.597, 19.096], [-13.559, -3.006, 19.1], [-10.407, -2.405, 21.595], [-8.319, -0.597, 21.595], [-6.231, 1.212, 21.595], [-7.797, -3.31, 21.595], [-5.709, -1.501, 21.595], [-3.621, 0.307, 21.595], [-5.187, -4.214, 21.595], [-3.099, -2.405, 21.595], [-1.01, -0.597, 21.595], [-7.275, -1.802, 23.948], [-5.187, 0.006, 23.948], [-9.363, -3.611, 23.948], [-4.665, -2.707, 23.948], [-2.576, -0.898, 23.948], [-6.753, -4.515, 23.948], [-9.885, -0.898, 23.948], [-7.797, 0.91, 23.948], [-11.974, -2.707, 23.948]]}, "structure_relaxed_by_DFT": {"cell_angstrom": [[-7.831, 2.713, 0.0], [-6.265, -5.425, 0.0], [0.0, 0.0, 29.448]], "elements": ["Hf", "Hf", "Hf", "Hf", "Hf", "Hf", "Hf", "B", "B", "B", "B", "B", "B", "B", "B", "B", "B", "B", "B", "B", "B", "Hf", "Hf", "Hf", "Hf", "Hf", "Hf", "Hf", "B", "B", "B", "B", "B", "B", "B", "B", "B", "B", "B", "B", "B", "B", "Hf", "Hf", "Hf", "Hf", "Hf", "Hf", "Hf", "B", "B", "B", "B", "B", "B", "B", "B", "B", "B", "B", "B", "B", "B", "Ag", "Ag", "Ag", "Ag", "Ag", "Ag", "Ag", "Ag", "Ag", "Ag", "Ag", "Ag", "Ag", "Ag", "Ag", "Ag", "Ag", "Ag", "Ag", "Ag", "Ag", "Ag", "Ag", "Ag", "Ag", "Ag", "Ag", "Ag", "Ag", "Ag", "Ag", "Ag", "Ag", "Ag", "Ag", "Ag"], "positions_angstrom": [[-10.945, -2.714, 14.043], [-9.388, 0.012, 14.045], [-7.839, -2.728, 14.042], [-6.282, -0.0, 14.043], [-4.701, -2.714, 14.067], [-3.142, 0.013, 14.043], [-7.825, 2.697, 14.044], [-4.701, 0.903, 12.371], [-9.397, -1.807, 12.371], [-7.83, -4.523, 12.371], [-6.266, -1.811, 12.376], [-12.528, -1.808, 12.376], [-3.135, -1.808, 12.376], [-7.832, 0.904, 12.365], [-9.397, -3.618, 12.364], [-7.832, -0.907, 12.371], [-6.263, -3.62, 12.375], [-4.701, -0.906, 12.375], [-10.964, -0.903, 12.376], [-1.568, -0.904, 12.371], [-6.264, 1.808, 12.372], [-10.964, -2.712, 10.643], [-9.399, -0.001, 10.642], [-7.83, -2.713, 10.642], [-6.264, -0.001, 10.642], [-4.699, -2.713, 10.646], [-3.133, -0.002, 10.642], [0.0, 0.001, 10.642], [-4.698, 0.904, 8.891], [-9.397, -1.808, 8.891], [-7.831, -4.521, 8.891], [-6.265, -1.808, 8.891], [-12.529, -1.808, 8.891], [-3.132, -1.808, 8.891], [-7.831, 0.904, 8.891], [-9.397, -3.617, 8.891], [-7.831, -0.904, 8.891], [-6.265, -3.617, 8.891], [-4.698, -0.904, 8.891], [-10.963, -0.904, 8.891], [-1.566, -0.904, 8.891], [-6.265, 1.808, 8.891], [-10.963, -2.713, 7.114], [-9.397, 0.0, 7.114], [-7.831, -2.713, 7.114], [-6.265, 0.0, 7.114], [-4.698, -2.713, 7.114], [-3.132, 0.0, 7.114], [0.0, 0.0, 7.114], [-4.698, 0.905, 5.5], [-9.396, -1.808, 5.5], [-7.83, -4.521, 5.5], [-6.264, -1.808, 5.5], [-12.529, -1.808, 5.5], [-3.132, -1.808, 5.5], [-7.83, 0.905, 5.5], [-9.398, -3.617, 5.5], [-7.832, -0.905, 5.5], [-6.265, -3.617, 5.5], [-4.699, -0.905, 5.5], [-10.964, -0.905, 5.5], [-1.567, -0.905, 5.5], [-6.265, 1.808, 5.5], [-7.236, -1.713, 16.593], [-5.091, 0.007, 16.59], [-9.373, -3.615, 16.472], [-4.667, -2.705, 16.823], [-2.525, -0.983, 16.595], [-6.814, -4.421, 16.602], [-9.942, -0.995, 16.606], [-7.806, 0.91, 16.48], [-12.086, -2.712, 16.6], [-8.831, -2.106, 19.032], [-6.742, -0.282, 19.046], [-10.923, -3.905, 19.028], [-6.243, -3.004, 19.13], [-4.126, -1.186, 19.126], [-8.324, -4.812, 19.032], [-11.441, -1.217, 19.129], [-9.351, 0.601, 19.049], [-13.552, -3.009, 19.052], [-10.408, -2.404, 21.508], [-8.32, -0.595, 21.508], [-6.232, 1.213, 21.508], [-7.798, -3.308, 21.508], [-5.71, -1.499, 21.508], [-3.622, 0.309, 21.508], [-5.188, -4.212, 21.508], [-3.1, -2.404, 21.508], [-1.011, -0.595, 21.508], [-7.276, -1.801, 23.861], [-5.188, 0.008, 23.861], [-9.364, -3.609, 23.861], [-4.666, -2.705, 23.861], [-2.578, -0.896, 23.861], [-6.754, -4.513, 23.861], [-9.886, -0.896, 23.861], [-7.798, 0.912, 23.861], [-11.975, -2.705, 23.861]]}, "work_of_adhesion_is_capped": "The calculated work to part is larger than the metal's own work of cohesion, so the work of adhesion is the latter. The work to part is the interface's, and a margin of under about 0.1 J/m² doesn't settle which would break first.", "run_times": ["search of a film's placings with PET-MAD (99 atoms): 36 s on 16 vCPUs (AMD EPYC).", "r²SCAN+rVV10 relaxation of a slab, 5 runs (36 to 99 atoms): 40 to 415 s each on 16 vCPUs (AMD EPYC, Intel Xeon)."]}